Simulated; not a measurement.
{"formula": "Mn5Fe5Ga2", "space_group": "C2/m", "property": "magnetic ground state among collinear orders", "method": {"name": "r²SCAN", "program": "dft", "known_error": "On metals of V to Ni other than oxides and halides in our tests, it told rightly whether a magnet has a net moment or is an antiferromagnet in 82 of 96, made strong magnets' net moments 14% too large on average, and gave moments to 13 of 22 that have no magnetic order. Its competing phases and elements may have used one too. Put on one zero, their energies agreed within 0.13 meV per atom in nine of ten, but about one magnetic run in fifty ended in another state."}, "notes": ["The moments are spins alone, and a site's is that within a sphere whose radius is about 0.4 of its atom's shortest bond.", "A label such as Mn1 counts that element's sites, in the structure's order.", "Moments that are too large can reverse the polarisation's sign, as they do in iron.", "r²SCAN puts the magnetic metals Cr, Fe and Co too low in energy beside many of their compounds, so one that has been made can seem unstable, most of all where that element is among its competing phases.", "In our tests r²SCAN made most magnetic metals' net moments too large, a few by over half. A weak moment can be several times too large, and even a large one may not be real.", "r²SCAN's large moments on Mn made several metals' volumes over 5% too large in our tests."], "caution": "Some of these results are doubtful; see the notes after them.", "structure": {"cell": {"a": 11.277, "b": 3.847, "c": 8.133, "beta": 117.47}, "sites": [["Mn", "2a", 0, 0, 0], ["Mn", "4i", 0.081, 0, 0.7492], ["Mn", "4i", 0.2475, 0, 0.2526], ["Fe", "2d", 0, 0.5, 0.5], ["Fe", "4i", 0.3313, 0, 1.0032], ["Fe", "4i", 0.4171, 0, 0.7435], ["Ga", "4i", 0.1603, 0, 0.502]], "relaxed_in": "r²SCAN", "starting_structure": "a calculated one from the Alexandria database"}, "values": {"magnetic_order": "ferrimagnetic", "kind_of_order_is_decided_in_this_method": true, "net_moment_μB_per_formula_unit": 22.35, "magnetisation_T": 1.66, "site_moments_μB": {"Mn1": -3.8, "Mn2": 3.32, "Mn3": 3.37, "Fe1": 2.55, "Fe2": 2.96, "Fe3": 2.54, "Ga": -0.13}, "spin_polarisation_at_fermi_level_percent": -42, "list_of_orders": [{"order": "the ground state's order (spins opposed in none of the Fe1–Mn2 pairs at 2.62 Å, none of the Fe2–Mn3 pairs at 2.64 Å and all of the Fe3–Mn1 pairs at 2.64 Å)", "energy_meV_per_magnetic_atom": -25}, {"order": "parallel spins", "energy_meV_per_magnetic_atom": 0}, {"order": "spins opposed in none of the Fe1–Mn2 pairs at 2.62 Å, all of the Fe2–Mn3 pairs at 2.64 Å and all of the Fe3–Mn1 pairs at 2.64 Å", "energy_meV_per_magnetic_atom": 20}, {"order": "spins opposed in all of the Fe1–Mn2 pairs at 2.62 Å, none of the Fe2–Mn3 pairs at 2.64 Å and all of the Fe3–Mn1 pairs at 2.64 Å", "energy_meV_per_magnetic_atom": 45}, {"order": "Fe opposed to Mn (spins opposed in all of the Fe1–Mn2 pairs at 2.62 Å, all of the Fe2–Mn3 pairs at 2.64 Å and all of the Fe3–Mn1 pairs at 2.64 Å)", "energy_meV_per_magnetic_atom": 177}]}, "ground_state": {"method": "r²SCAN", "program": "dft", "energy_above_hull_meV_per_atom": 103}, "notes_on_the_results": {"notes": ["By their coarse meshes of k-points, the list's energies can be several meV off.", "The polarisation is averaged over about 0.1 eV, and is negative since it favours the minority spin.", "Spins are parallel out to 2.55 Å, and opposed in all of the Mn1–Mn2 pairs at 2.59 Å and in all of the Mn1–Mn3 pairs at 2.59 Å.", "This is the lowest state found from 74 collinear starts. The list's distances and energies, per Mn or Fe atom, are from rougher runs with fewer k-points, on the structure relaxed from parallel spins. With the two compared states relaxed and with the full k-points, this state lies 32 meV per Mn or Fe atom below parallel spins. The list leaves out further states, from +22 up."]}}